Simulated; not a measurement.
{"formula": "CaPb2UO6", "space_group": "P2_1/c", "property": "surface energy and band edges", "of": {"face": "(0 0 1)", "termination": "PbO, with O at 1.63 Å beneath it as cut"}, "method": {"name": "r²SCAN on a slab, with HSE06 for the band edges that are marked so", "program": "dft", "known_error": "In our tests on ten faces, ionisation energies were on average 0.4 eV off in HSE06 and 0.8 in r²SCAN, and up to 1.1 and 1.7 too low (MgO), and seven faces' affinities 0.3 and 0.4 eV off on average, and up to 0.9 and 1.2; the surface energy is untested."}, "notes": ["The cut parts a slightly buckled plane of atoms, and a face that ends in the whole plane can have very different values.", "The slab is bare and stoichiometric. A learned potential (PET-OMat) chose its cut and starting positions, from which r²SCAN relaxed it, with its middle held. A reconstruction may have been missed.", "The remaining notes are on the crystal's structure and ground state.", "Where empty 5f levels set the gap, that in r²SCAN can be far narrower than a hybrid functional's, and we haven't tested it against measurement.", "With spin–orbit coupling a gap in r²SCAN is usually too narrow, so it needn't be nearer the real one than the gap without."], "structure": {"cell": {"a": 5.872, "b": 6.17, "c": 10.459, "beta": 123.87}, "sites": [["Ca", "2a", 0, 0, 0], ["Pb", "4e", 0.2437, 0.0493, 0.731], ["U", "2d", 0.5, 0, 0.5], ["O", "4e", 0.1674, 0.1692, 0.4771], ["O", "4e", 0.279, 0.727, 0.4518], ["O", "4e", 0.355, 0.0441, 0.2601]], "relaxed_in": "r²SCAN", "starting_structure": "a calculated one from the Materials Project", "slab": {"atoms": 60, "thickness_A": 26.1, "surface_cell": {"a": 5.87, "b": 6.17, "gamma": 90.0}}}, "values": {"surface_energy_J_per_m2": 0.6, "ionisation_energy_eV": 5.58, "electron_affinity_eV": 3.67, "ionisation_energy_hse06_eV": 6.08, "electron_affinity_hse06_eV": 2.79, "gap_at_face_eV": 1.91, "tensile_surface_stress_averaged_over_directions_N_per_m": -0.5, "outer_atoms_move_out_from_slab_middle_A": {"O": -0.3, "Pb": -0.27}}, "ground_state": {"method": "r²SCAN", "program": "dft", "energy_above_hull_meV_per_atom": 61, "magnetic_order": "none"}, "notes_on_the_results": {"notes": ["The band edges in HSE06 rest on its gap for the crystal, of 3.29 eV. Spin–orbit coupling, which is left out, may narrow this gap, as it does those of UO₃'s forms by 0.4 to 1.0 eV (Wei et al., 2025). Without it, HSE06's gaps for four of those are 0.3 to 1.3 eV wider than the measured ones.", "The cut breaks 5.5 Ca–O (2.34 Å) and 5.5 Pb–O (2.57 Å) bonds per nm², besides 5.5 Pb–O (2.78 Å) contacts, for the two new faces together.", "The values leave out spin–orbit coupling, which takes the crystal's gap from 1.91 to 1.69 eV, and can move both band edges."]}, "run_times": {"this_property": ["The learned potential PET-OMat, first guess at the structure, which DFT may not use (20 atoms): 6 s on 4 vCPUs (AMD EPYC).", "The learned potential PET-OMat, screening and relaxations of candidate slabs, 4 runs (at most 128 atoms): from 82 s (1 face) to 11 min (14 faces) on 16 vCPUs, summing to 18 min.", "r²SCAN relaxation in a fixed cell, 6 runs (cell with vacuum): from 19 s (40 atoms, 6 k-points, 8 steps) to 71 s (60 atoms, 6 k-points, 10 steps) on 16 vCPUs, summing to 5.3 min.", "r²SCAN single point, 6 runs (cell with vacuum): from 36 s (40 atoms, 16 k-points) to 83 s (60 atoms, 12 k-points) on 16 vCPUs (Intel Xeon), summing to 6.0 min.", "r²SCAN single point, 6 runs: from 15 s (20 atoms, 48 k-points) to 80 s (40 atoms, 6 k-points, cell with vacuum) on 4 vCPUs (Intel Xeon), summing to 4.4 min.", "r²SCAN single point with band energies, 3 runs (60 atoms, cell with vacuum): from 91 s (12 k-points, bands at 16 k-points) to 2.7 min (12 k-points, bands at 29 k-points) on 16 vCPUs (Intel Xeon), summing to 6.5 min.", "r²SCAN single point with band energies, 2 runs (20 atoms, bands at 1 k-point): 7 s (24 k-points) and 26 s (36 k-points) on 4 vCPUs.", "HSE06 single point with band energies (20 atoms, 36 k-points, bands at 3 k-points): 3.4 min on 16 vCPUs (Intel Xeon).", "HSE06 single point, 3 runs (40 atoms, cell with vacuum): from 11 min (6 k-points) to 20 min (4 k-points) on 16 vCPUs (Intel Xeon), summing to 45 min.", "Together these used 23 vCPU-hours.", "These runs were for 3 cuts of its faces together."]}}